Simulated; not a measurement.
{"what": "The least recoil energy that knocks O off a surface, as in sputtering and in the ion step of plasma atomic layer etching", "surface": "bare monoclinic HfO₂(-111)", "kick": "It's given to the O atom, along the outward normal.", "series": "Other records change the material, its ending, the modifier, its coverage, the kicked atoms or the angle.", "method": "Born–Oppenheimer molecular dynamics in plane-wave PAW DFT, with r²SCAN in VASP, a cutoff of 400 eV and no dipole correction. It has Γ alone, Gaussian smearing of 0.08 eV, whose free energy it follows, and the PAW files Hf_pv and O.", "search": "The kicked atoms are given one common velocity, and the rest start still, at 0 K. Velocity Verlet moves them on VASP's forces, with no thermostat and a time step that keeps each move under about 0.1 Å. As bonds stretch, the electrons are solved again from spin-polarised starts, and a lower state is taken. A trial near the threshold then goes back to about where that state became the lower. The energy that it still gains is added to the outward motion of the kicked atoms and their ligands. A trial ends once the leading atom has turned back, or has come clear, with whatever it carries, by 2.5 Å more than the covalent radii's sum and at least 4 Å, or by 0.8 Å less once it's over the whole slab and pulled by under 0.2 eV/Å. One that does neither in 1.6 ps or 700 steps, or that nears the slab's next image, counts as not leaving. One that is clear counts as leaving if it has energy to spare. That is its kinetic energy along the normal, less the binding that remains and the numerical drift of the total energy, of which a hot molecule, or one with atoms that weren't kicked, is charged only its rise's share. The binding comes from the slab and the fragment calculated apart, each neutral and as it stands. Kicks are tried until one that takes it off and one that doesn't lie within 6%. That assumes that a stronger kick never does less, which can fail where the atom runs into others or can take them with it. Where that seemed likely, a weaker kick was tried too.", "limits": "This is one site and one direction, and counts only the first flight. What leaves is taken to be neutral, and the electrons stay in their lowest state that was found. Their total spin is free to change, which a real flight may be too quick for, and would then cost more. There are no vibrations, which would spread the threshold, and no spin–orbit coupling, which would lower it for a heavy open-shell atom. It isn't the ion energy at which sputtering begins, since an ion passes on only part of its energy, and that has to be turned outwards.", "check_against_measurements": "Three thresholds in r²SCAN were checked against electron-beam damage. A threshold's largest part is the energy to free an atom, which was checked by 24 elements' cohesive energies, without zero-point or spin–orbit terms. In r²SCAN those are a mean of 0.36 eV (6%) off, and the differences between elements 0.51 eV (25%), of which 94% have the right sign. The three thresholds meet the marks that were set beforehand, and those differences miss theirs, of 20%. Neither check has a surface of this sort, so it's unchecked.", "slab": "Hf₃₆O₇₂, over 131 Å². The slab was cut from the bulk crystal, with 3 trilayers, of which the lowest is held. Its back is bare and relaxed. Its lattice is r²SCAN+rVV10's, from our DFT code. Its free atoms were relaxed in r²SCAN in VASP, to a largest force of 0.04 eV/Å.", "threshold_in_r²SCAN": {"eV": 10.4, "between_eV": [10.21, 10.77], "found": "where the spare energy vanishes, by interpolation", "the_O_leaves_just_above_it_as": "O", "ratio_to_the_frozen_removal_energy": 1.07}, "the_kicked_atoms": {"about": "In r²SCAN, before the kick. Bonds are judged by distance, up to 1.25 times the covalent radii's sum, but none is counted between a compound's cations, and only one for an H on a non-metal. Bader's charges scatter by about 0.1 e between like atoms.", "kicked_mass_Da": 16.0, "depth_of_the_O_under_the_highest_atom_Å": 0.46, "bonds_to_the_rest_Å": {"O–Hf": [2.07, 2.1, 2.26]}, "Bader_charges_e": {"the_kicked_O": -1.31, "mean_of_the_atoms_that_hold_it": {"Hf": 2.6}}, "the_slab's_gap_on_these_k_points_eV": 4.6}, "frozen_removal_energy": {"about": "The energy to take the kicked atoms far away with every atom frozen, theirs and the slab's, as single points on the r²SCAN structure. The slab and the free atoms are each neutral, and each the lowest that a few starting spins led to. The other methods start from r²SCAN's electronic states, and only rVV10 has long-range dispersion. Nothing relaxes, so it's more than a desorption energy.", "eV": {"r²SCAN": 9.71, "r²SCAN+rVV10": 9.79, "PBEsol": 9.99, "RPBE": 9.01, "HSE06": 9.36}, "the_methods": "agree that it costs energy", "spread_eV": 0.98, "spread_%_of_r²SCAN's": 10.1, "moments_in_r²SCAN_μB": {"free O": 2, "the slab that is left": 0.0}}, "trials_in_r²SCAN": [{"kick_eV": 10.21, "outcome": "O comes clear, but would fall back", "after_fs": 96, "steps_calculated": 55, "highest_rise_Å": 4.15, "kinetic_energy_along_the_normal_eV": 0.32, "binding_that_remains_eV": 0.39, "spare_eV": -0.18, "gained_by_changes_of_spin_state_eV": 0.03, "drift_of_the_total_energy_%_of_the_kick": 1.2}, {"kick_eV": 10.77, "outcome": "O leaves", "after_fs": 76, "steps_calculated": 48, "highest_rise_Å": 4.21, "kinetic_energy_along_the_normal_eV": 0.91, "binding_that_remains_eV": 0.37, "spare_eV": 0.43, "gained_by_changes_of_spin_state_eV": 0.05, "drift_of_the_total_energy_%_of_the_kick": 1.0}, {"kick_eV": 13.89, "outcome": "O leaves", "after_fs": 45, "steps_calculated": 45, "highest_rise_Å": 4.02, "kinetic_energy_along_the_normal_eV": 4.22, "binding_that_remains_eV": 0.43, "spare_eV": 3.69, "gained_by_changes_of_spin_state_eV": 0.1, "drift_of_the_total_energy_%_of_the_kick": 0.7}], "the_slowest_flight_that_left": {"about": "In r²SCAN, after the kick of 10.77 eV. The rise, the kinetic energy and the pull are along the normal, for the centre of mass of the kicked atoms with any ligands that hung on them, less any that have broken away. Their moment is that within the PAW spheres, which hold only part of it.", "columns": ["fs", "rise_Å", "kinetic_energy_eV", "the_cell's_potential_energy_eV", "pull_back_eV_per_Å", "moment_μB"], "rows": [[4.81, 0.54, 9.59, 1.21, 4.14, 0.0], [10.15, 1.07, 6.87, 3.89, 5.63, 0.0], [15.52, 1.51, 4.47, 6.16, 5.12, 0.0], [23.76, 2.04, 2.64, 7.87, 2.34, 0.67], [33.86, 2.57, 1.93, 8.64, 1.22, 1.1], [43.55, 3.0, 1.48, 9.08, 0.83, 1.19], [56.74, 3.52, 1.14, 9.37, 0.47, 1.28], [71.35, 4.04, 0.95, 9.51, 0.24, 1.32]], "hardest_pull_eV_per_Å": 5.63, "at_a_rise_of_Å": 1.07, "as_O_comes_clear": {"angle_from_the_normal_deg": 17, "kinetic_energy_of_its_sideways_motion_eV": 0.08, "kinetic_energy_of_the_slab_eV": 0.33, "largest_move_of_an_atom_of_the_slab_Å": 0.17}}, "least_energy_of_a_particle_that_could_give_the_kick": {"about": "By the kinematics of one elastic head-on collision, from the r²SCAN threshold. They hold only for one direct hit from behind the atom, as by an electron that has crossed a thin foil, and aren't thresholds for a plasma's ions.", "an_ion_eV": {"He": 16.2, "Ne": 10.5, "Ar": 12.7, "Kr": 19.3, "Xe": 26.8}, "an_electron_keV": 70.8}, "tests_of_the_method": {"The frozen removal energy in r²SCAN on a shifted 2×2 mesh": {"eV": 9.74, "difference_eV": 0.03, "difference_%": 0.3}}, "structure": {"about": "In Å, with atoms counted from 0.", "cell": [[11.87, 0.0, 0.0], [-4.945, 11.033, 0.0], [0.0, 0.0, 22.8]], "symbols": ["O", "O", "O", "O", "O", "O", "O", "O", "O", "Hf", "Hf", "Hf", "O", "O", "O", "Hf", "Hf", "Hf", "Hf", "Hf", "Hf", "O", "O", "O", "Hf", "Hf", "Hf", "O", "O", "O", "O", "O", "O", "O", "O", "O", "O", "O", "O", "O", "O", "O", "O", "O", "O", "Hf", "Hf", "Hf", "O", "O", "O", "Hf", "Hf", "Hf", "Hf", "Hf", "Hf", "O", "O", "O", "Hf", "Hf", "Hf", "O", "O", "O", "O", "O", "O", "O", "O", "O", "O", "O", "O", "O", "O", "O", "O", "O", "O", "Hf", "Hf", "Hf", "O", "O", "O", "Hf", "Hf", "Hf", "Hf", "Hf", "Hf", "O", "O", "O", "Hf", "Hf", "Hf", "O", "O", "O", "O", "O", "O", "O", "O", "O"], "positions": [[-3.286, 10.529, 2.0], [2.319, 6.852, 2.0], [7.924, 3.174, 2.0], [4.985, 4.093, 2.448], [10.59, 0.416, 2.448], [-0.62, 7.771, 2.448], [4.385, 0.5, 2.553], [5.045, 7.855, 2.553], [-1.22, 4.177, 2.553], [-1.768, 9.662, 2.904], [3.837, 5.984, 2.904], [9.442, 2.306, 2.904], [2.559, 4.306, 2.949], [8.164, 0.628, 2.949], [-3.046, 7.983, 2.949], [3.79, 2.556, 3.16], [4.451, 9.911, 3.16], [-1.815, 6.234, 3.16], [0.645, 3.773, 3.445], [6.25, 0.095, 3.445], [6.91, 7.45, 3.445], [1.771, 1.988, 3.136], [2.431, 9.343, 3.136], [8.036, 5.665, 3.136], [0.579, 0.316, 3.425], [1.239, 7.671, 3.425], [6.844, 3.994, 3.425], [5.826, 2.098, 3.943], [6.486, 9.454, 3.943], [0.221, 5.776, 3.943], [0.09, 9.564, 4.154], [5.695, 5.886, 4.154], [-0.571, 2.208, 4.154], [-2.697, 10.416, 4.492], [2.908, 6.738, 4.492], [8.513, 3.06, 4.492], [3.738, 2.889, 5.126], [4.398, 10.244, 5.126], [-1.868, 6.567, 5.126], [1.03, 3.856, 5.49], [6.635, 0.179, 5.491], [7.295, 7.534, 5.49], [0.225, 0.263, 5.724], [0.885, 7.619, 5.724], [6.49, 3.941, 5.724], [5.486, 2.024, 6.025], [6.146, 9.379, 6.025], [-0.119, 5.702, 6.025], [4.219, 0.429, 6.198], [4.879, 7.784, 6.198], [-1.386, 4.106, 6.198], [0.368, 9.592, 6.267], [5.973, 5.914, 6.267], [-0.292, 2.236, 6.267], [-2.666, 10.894, 6.492], [2.939, 7.217, 6.492], [8.544, 3.539, 6.492], [-1.57, 9.025, 6.571], [4.035, 5.347, 6.572], [9.64, 1.67, 6.572], [2.766, 3.751, 6.733], [8.371, 0.073, 6.733], [-2.839, 7.428, 6.733], [1.763, 1.837, 7.03], [2.424, 9.192, 7.03], [8.029, 5.515, 7.03], [1.616, 5.596, 7.261], [7.221, 1.918, 7.262], [-3.989, 9.273, 7.262], [4.516, 2.888, 7.629], [5.176, 10.243, 7.629], [-1.09, 6.565, 7.628], [0.398, 10.054, 8.271], [6.003, 6.375, 8.272], [-0.263, 2.697, 8.272], [-2.396, 10.923, 8.604], [3.21, 7.246, 8.603], [8.814, 3.568, 8.604], [2.425, 3.68, 8.816], [8.031, 0.002, 8.817], [-3.18, 7.357, 8.816], [1.403, 1.784, 9.338], [2.063, 9.139, 9.338], [7.668, 5.461, 9.338], [0.22, 0.109, 9.637], [0.879, 7.464, 9.632], [6.485, 3.786, 9.638], [2.001, 5.683, 9.307], [7.606, 2.005, 9.308], [-3.604, 9.36, 9.308], [4.464, 3.218, 9.593], [5.125, 10.573, 9.593], [-1.141, 6.896, 9.592], [5.689, 1.472, 9.791], [6.35, 8.827, 9.791], [0.084, 5.15, 9.792], [-0.529, 10.827, 9.846], [5.076, 7.149, 9.846], [-1.189, 3.472, 9.846], [-1.738, 8.961, 10.192], [3.867, 5.284, 10.192], [9.472, 1.606, 10.192], [3.269, 1.685, 10.296], [3.929, 9.04, 10.296], [-2.336, 5.362, 10.296], [0.322, 2.612, 10.751], [0.981, 9.965, 10.751], [6.587, 6.289, 10.752]], "held_atoms": [0, 1, 2, 3, 4, 5, 6, 7, 8, 9, 10, 11, 12, 13, 14, 15, 16, 17, 18, 19, 20, 21, 22, 23, 24, 25, 26, 27, 28, 29, 30, 31, 32, 33, 34, 35], "kicked_atoms": [102], "direction_of_the_kick": [0, 0, 1], "moves_of_over_0.2_Å_by_the_end_of_the_trial_at_10.77_eV": {"O 102": [0.52, -0.05, 4.21]}}, "run_times": ["r²SCAN relaxation in VASP (108 atoms): 691 s on 32 vCPUs (AMD EPYC).", "single point in VASP (r²SCAN), 7 runs (107 to 108 atoms): 184 to 610 s each on 32 vCPUs (AMD EPYC, Intel Xeon).", "single points of a free atom or molecule in VASP, in several spin states (r²SCAN) (1 atoms): 37 s on 16 vCPUs (AMD EPYC).", "a leg of a r²SCAN trajectory in VASP, 5 runs (108 atoms): 2,526 to 4,720 s each on 32 vCPUs (AMD EPYC, Intel Xeon).", "single points in VASP (r²SCAN, r²SCAN+rVV10, PBEsol, RPBE), 2 runs (107 to 108 atoms): 261 to 297 s each on 32 vCPUs (AMD EPYC).", "single points of a free atom or molecule in VASP, in several spin states (r²SCAN, r²SCAN+rVV10, PBEsol, RPBE) (1 atoms): 45 s on 16 vCPUs (AMD EPYC).", "r²SCAN single point in VASP, with Bader's charges by critic2 (108 atoms): 170 s on 32 vCPUs (AMD EPYC).", "single points in VASP (r²SCAN, HSE06), 2 runs (107 to 108 atoms): 717 to 912 s each on 32 vCPUs (AMD EPYC).", "single points of a free atom or molecule in VASP, in several spin states (r²SCAN, HSE06) (1 atoms): 55 s on 16 vCPUs (AMD EPYC)."]}